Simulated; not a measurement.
{"formula": "GaH2(BH4)", "space_group": "C2/c", "property": "dielectric response", "method": {"name": "r²SCAN perturbation theory for the field, and r²SCAN+rVV10 finite displacements for the vibrations, at 0 K", "program": "dft", "known_error": "In our tests against measurements, in r²SCAN, electronic permittivities of main-group and closed-shell compounds were typically 4% too high (65 crystals)."}, "notes": ["Harmonic stretches of bonds to H lie several per cent above the real ones.", "The indices and the reflectance, at normal incidence, hold well below the gap and above the vibrations, and the polarisability is by Clausius and Mossotti's relation. A single permittivity is a mean over directions, and the single index and the reflectance follow from the mean electronic permittivity. The principal indices are listed lowest first, and the birefringence is their spread.", "Tensors have x along a and y in the plane of a and b, and a Born tensor is that of the atom at its site's listed position, with a row for each direction of the field. An element's sites are numbered in the structure's order.", "The listed frequencies are harmonic, at Γ and transverse, with each degenerate set given once. Stability away from Γ wasn't calculated.", "The remaining notes are on the crystal's structure and ground state.", "The gap in r²SCAN+rVV10 is typically 20 to 30% too narrow, by our tests."], "caution": "Some of these results are doubtful; see the notes after them.", "values": {"static_permittivity": null, "electronic_permittivity": 2.94, "ionic_permittivity": null, "refractive_index": 1.72, "principal_refractive_indices": [1.669, 1.669, 1.804], "birefringence": 0.136, "reflectance_below_the_gap": 0.069, "electronic_polarisability_Å3_per_formula_unit": 7.32, "static_permittivity_tensor": null, "electronic_permittivity_tensor": [[3.02, 0, 0.24], [0, 2.78, 0], [0.24, 0, 3.02]], "born_charges_e": [{"site": "Ga1", "mean": 1.96, "tensor": [[1.4, 0, 0.55], [0, 1.59, 0], [0.45, 0, 2.89]]}, {"site": "Ga2", "mean": 2.04, "tensor": [[2.53, 0.45, 0.38], [0.34, 1.78, 0.5], [0.42, 0.67, 1.83]]}, {"site": "B1", "mean": 0.16, "tensor": [[0.18, 0, 0.51], [0, 0.12, 0], [0.14, 0, 0.18]]}, {"site": "B2", "mean": 0.18, "tensor": [[0.25, 0.02, 0.1], [-0.21, -0.01, -0.08], [0.28, 0.21, 0.31]]}, {"site": "H1", "mean": -0.27, "tensor": [[-0.52, 0.11, 0.02], [0, -0.15, -0.07], [-0.09, -0.09, -0.14]]}, {"site": "H2", "mean": -0.4, "tensor": [[-0.14, 0.05, -0.26], [0.1, -0.2, 0.21], [-0.23, 0, -0.85]]}, {"site": "H3", "mean": -0.42, "tensor": [[-0.42, 0.02, -0.05], [-0.05, -0.37, -0.01], [-0.02, -0.02, -0.46]]}, {"site": "H4", "mean": -0.39, "tensor": [[-0.76, -0.27, -0.34], [-0.09, -0.21, -0.16], [-0.18, -0.16, -0.2]]}, {"site": "H5", "mean": -0.26, "tensor": [[-0.24, 0.07, -0.06], [-0.02, -0.17, 0.19], [0.05, 0.18, -0.38]]}, {"site": "H6", "mean": -0.44, "tensor": [[-0.44, -0.05, 0.02], [0, -0.42, -0.03], [-0.03, -0.02, -0.46]]}, {"site": "H7", "mean": -0.29, "tensor": [[-0.1, 0.1, -0.12], [0.06, -0.41, 0.02], [-0.12, 0.15, -0.36]]}, {"site": "H8", "mean": -0.42, "tensor": [[-0.46, -0.02, -0.05], [-0.04, -0.41, 0.04], [-0.01, -0.05, -0.4]]}, {"site": "H9", "mean": -0.4, "tensor": [[-0.5, 0.21, -0.19], [0.33, -0.28, 0.27], [-0.35, 0.31, -0.42]]}], "infrared_active_frequencies_cm-1": [50, 67, 75, 104, 107, 114, 120, 132, 132, 169, 175, 184, 194, 223, 282, 282, 345, 348, 411, 432, 456, 483, 495, 507, 563, 576, 589, 652, 653, 653, 685, 694, 698, 701, 705, 713, 1033, 1037, 1038, 1061, 1065, 1067, 1148, 1149, 1159, 1210, 1249, 1252, 1354, 1360, 1376, 2054, 2060, 2062, 2081, 2095, 2100, 2185, 2214, 2223, 2291, 2308, 2311, 2470, 2480, 2483, 2513, 2524, 2527], "permittivity_that_each_adds": null, "other_optical_frequencies_cm-1": [25, 56, 61, 70, 75, 76, 106, 109, 115, 128, 140, 157, 168, 175, 197, 210, 250, 287, 288, 347, 355, 435, 438, 468, 490, 495, 515, 569, 593, 594, 649, 649, 655, 697, 697, 700, 704, 712, 723, 1034, 1038, 1038, 1061, 1065, 1067, 1153, 1154, 1159, 1209, 1243, 1251, 1353, 1359, 1377, 2052, 2060, 2061, 2082, 2104, 2111, 2186, 2216, 2222, 2288, 2308, 2313, 2470, 2481, 2484, 2512, 2529, 2531], "highest_polar_longitudinal_frequency_cm-1": 2531}, "structure": {"cell": {"a": 13.417, "b": 8.726, "c": 9.787, "beta": 125.21}, "sites": [["Ga", "4e", 0, 0.189, 0.25], ["Ga", "8f", 0.1909, 0.384, 0.7859], ["B", "4e", 0, 0.6695, 0.25], ["B", "8f", 0.1524, 0.0667, 0.513], ["H", "8f", 0.0141, 0.2524, 0.6602], ["H", "8f", 0.0762, 0.0121, 0.3715], ["H", "8f", 0.0806, 0.2523, 0.1992], ["H", "8f", 0.0838, 0.4204, 0.8467], ["H", "8f", 0.1273, 0.0136, 0.6034], ["H", "8f", 0.1418, 0.477, 0.6268], ["H", "8f", 0.1596, 0.2048, 0.5223], ["H", "8f", 0.2401, 0.2636, 0.1288], ["H", "8f", 0.2494, 0.0243, 0.536]], "relaxed_in": "r²SCAN+rVV10", "starting_structure": "a calculated one from the Materials Project"}, "ground_state": {"method": "r²SCAN+rVV10", "program": "dft", "energy_above_hull_meV_per_atom": 63, "magnetic_order": "none"}, "notes_on_the_results": {"notes": ["The static permittivity is too unsure to count as a result. It rests on a polar vibration so soft, at 120 cm⁻¹, that a small error in the forces would change it by more than a fifth. As calculated, the static permittivity would be 4.88 along b, and from 4.85 to 34.3 in the plane of a and c, with a mean of 14.7. The lowest vibration that adds 0.1 or more is at 50 cm⁻¹ (kinetic energy 82% Ga and 12% B). The polar vibrations' mean frequency, weighted by what each adds and taken over inverse squares, is only roughly 84 cm⁻¹.", "The lowest optical vibration's kinetic energy is 91% Ga, and the highest one's 90% H and 10% B.", "The lowest vibration at Γ, at 25 cm⁻¹, is too near zero to tell whether the crystal would distort.", "The structure's symmetry forbids piezoelectricity."]}, "run_times": {"this_property": ["r²SCAN+rVV10 finite-difference Γ-point phonons with their ground state (48 atoms, 24 k-points): 7.5 min on 16 vCPUs (Intel Xeon).", "r²SCAN DFPT permittivity and Born charges with their ground state (48 atoms, 24 k-points, further k-points of its own for the field's response): 19 s on 16 vCPUs (Intel Xeon).", "Together these used 2.1 vCPU-hours."]}}